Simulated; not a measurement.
{"formula": "Sr2RhSbO6", "space_group": "P2_1/c", "property": "orbital make-up of the electronic states", "method": {"name": "r²SCAN, with Löwdin's projections of the states", "program": "our DFT code", "known_error": "In our tests on 61 crystals, our DFT code and VASP agreed within 0.05 eV on a centre and 1 point on a share nine times in ten, but another choice of orbitals often changes a share by 10 to 60% of itself, and typically moves a centre by 0.1 eV, or by 0.3 for an early metal's d and 0.7 for a metal's p."}, "notes": ["Our DFT code projects the states on free atoms' orbitals, made orthogonal by Löwdin's method, and our own script averages over energy, so counts and shares are approximate.", "A shell's centre is the mean energy of the middle 80% of its filled states, over all its element's atoms, and its marks are the means around their 10% and 90% points. Its count includes its share of the bonds, so a formally empty shell has one too.", "What a shell has below the lowest energy that is counted, as in the 2s bands of N, O and F, is left out, so its count can be short.", "Energies are from the valence-band top, and states are counted down to −12 eV, or −17 for Sb 5s. A shell may have gaps between its marks, so its centre is a mean and needn't be a level. Weight in a distant band can pull a mark far out, and the centre too.", "The shares of the highest filled and the lowest empty state are means over any states that are degenerate with them. Those within 0.3 eV can differ, since a flatter band nearby can outweigh that state.", "The rest of the states lies in shells that aren't named, such as most elements' outer s, or in no orbital, as between the atoms. Most metals' empty p shells aren't projected on, so their neighbours' counts and shares take in part of that weight.", "The empty d shell of Sr is projected on for the shares, and not for the counts.", "The d shell of Sr is wide enough to take in part of the neighbours' states, so its weight in the filled states can be too high.", "These states are calculated without spin–orbit coupling, which would split Sb 5p."], "caution": "The crystal's structure or ground state is in some doubt; see the notes after the results.", "structure": {"cell": {"a": 5.649, "b": 5.61, "c": 9.743, "beta": 125.35}, "sites": [["Sr", "4e", 0.2438, 0.0292, 0.7491], ["Rh", "2a", 0, 0, 0], ["Sb", "2d", 0.5, 0, 0.5], ["O", "4e", 0.1867, 0.2125, 0.464], ["O", "4e", 0.253, 0.7211, 0.464], ["O", "4e", 0.3238, 0.0086, 0.255]], "relaxed_in": "r²SCAN", "starting_structure": "a calculated one from the Alexandria database"}, "values": {"filled_shells": {"Rh 4d": {"electrons_per_atom": 7.3, "centre_eV": -2.38, "lower_mark_eV": -5.7, "upper_mark_eV": -0.3}, "Sb 5s": {"electrons_per_atom": 0.7, "centre_eV": -9.4, "lower_mark_eV": -9.6, "upper_mark_eV": -6.5}, "Sb 5p": {"electrons_per_atom": 1.1, "centre_eV": -6.1, "lower_mark_eV": -6.8, "upper_mark_eV": -3.2}, "O 2p": {"electrons_per_atom": 5.1, "centre_eV": -3.52, "lower_mark_eV": -6.5, "upper_mark_eV": -1.6}}, "shares_within_0.3_eV_of_the_valence_band_top_percent": {"Rh 4d": 56, "O 2p": 41, "Sr 4d": 1, "the rest": 1}, "shares_within_0.3_eV_of_the_conduction_band_bottom_percent": {"Rh 4d": 51, "O 2p": 28, "Sb 5s": 10, "Sr 4d": 1, "Sb 5p": 1, "the rest": 10}, "shares_of_the_highest_filled_state_percent": {"Rh 4d": 54, "O 2p": 44, "Sr 4d": 1, "the rest": 1}, "shares_of_the_lowest_empty_state_percent": {"Rh 4d": 51, "O 2p": 30, "Sb 5s": 9, "Sr 4d": 1, "the rest": 9}}, "ground_state": {"method": "r²SCAN", "program": "our DFT code", "energy_above_hull_meV_per_atom": 19, "magnetic_order": "none"}, "notes_on_the_results": {"notes": ["The remaining notes are on the crystal's structure and ground state.", "In our tests on compounds of Rh, Ir, Pd, Pt or Au with oxygen or a halogen, so narrow a gap in r²SCAN was typically 45 to 65% narrower than HSE06's, which may itself be too wide."]}, "run_times": {"this_property": ["Our DFT code, r²SCAN single point with density of states, 2 runs (20 atoms, 100 k-points, 700-point k-mesh for the density of states): 41 to 44 s each on 16 vCPUs (AMD EPYC).", "Of these, the runs added for the analysis of the shells (methods run: r²SCAN) used 11 vCPU-minutes.", "Of these, the runs added for the analysis of the band edges (methods run: r²SCAN) used 12 vCPU-minutes.", "A calculation may also rest on runs that weren't added for it."]}}